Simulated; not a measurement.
{"step": "AlH(CH3)Cl* → AlH(CH3)* + Cl*", "face": "γ-TiAl(110)", "about": "Part of a network of reactions for the thermal atomic layer deposition of TiAl on itself. The slab was cut from the crystal at rev-vdW-DF2's lattice (a = 2.808, c = 4.064 Å), and is 8.4 Å thick, with its lowest 57% of atoms held and Al outermost. Its indices are those of the usual four-atom cell, whose a is √2 times that one. In rev-vdW-DF2 it had the lowest surface energy, by only 1 to 3%, of 8 endings of 5 low-index faces that aren't polar, each in its smallest cell, at chemical potentials midway between those of the film's equilibria with its two neighbouring solids. In rev-vdW-DF2's tests of this slab with Cl, CO and an adatom, a finer k-mesh than the energies' moved an energy of adsorption by up to 0.02 eV (1.3%), a wider cell (where the site was the same) by 0.02 eV (1.4%), and more held layers by 0.09 eV (6.0%), where the percentages are of those energies' mean size. The film is taken to be this form of the crystal, though it may grow in another, or be amorphous. The clean slab has no moment in rev-vdW-DF2, but r²SCAN+rVV10 has a magnetic state that is 5 meV an atom lower, which isn't used.", "method": "Plane-wave PAW DFT in our DFT code. rev-vdW-DF2 made the structures and vibrations, from starts that learned potentials proposed, and r²SCAN+rVV10, optB88-vdW and RPBE are single points on those structures. optB88-vdW is close kin to rev-vdW-DF2, so their agreement shows little, and RPBE has no dispersion, so it binds large fragments too weakly. A star marks what is adsorbed. Each fragment is alone in its cell on a clean face, where a film that grows is crowded and rough. Energies are electronic, with no zero-point energy unless they say so. The slab is Al48Ti36, with its lowest 48 atoms held, in a cell of 1.37 nm² by 25 Å, with a dipole correction. Its k-mesh is 2×2 shifted for structures and 3×3 for energies, which are extrapolated from a Gaussian smearing of 0.2 eV. Each energy had a search for lower electronic states. rev-vdW-DF2's also tested for a magnet, and the other methods have spin only where it found one. Wavenumbers are with the slab held still, so by the reduced mass the stretch of a bond to one of its atoms is too low, by up to about half where that atom is much the lighter. Reactants and products are each at their lowest found, and apart, from runs that aren't among those timed here. Free molecules and solids were relaxed in rev-vdW-DF2 too, in cells and meshes of their own, and each method has one cutoff for them and the slab. Atoms count as bonded within 1.22 times the sum of their covalent radii plus 0.1 Å, and hollows of different stacking aren't told apart.", "search": "The learned potential PET-MAD began 18 scans and 40 guesses with the bonds half made, and refined the lowest, which it also tried at 24 other places. Another learned potential climbed from 32 copies of the lowest tops. DFT tried 3 of the lowest paths, and a lower one may exist. Moves between sites and conformers are taken to be faster than the step. One calculator jumped between all these structures, which is the likely cause of any warning on its trajectory's energy.", "known_errors": ["Against 15 barriers of small molecules on Ru, Rh, Ir and NiAl, derived from measurements (three are those of functionals that match molecular beams, one of them RPBE), the mean absolute error was 0.41 eV (46% of the mean size) in rev-vdW-DF2, 0.50 (55%) in r²SCAN+rVV10, 0.35 (39%) in optB88-vdW and 0.16 (18%) in RPBE. On average rev-vdW-DF2 put the 7 from the gas 0.56 eV (77%) too low, the 5 splittings on the surface 0.29 eV (31%) too low and the 3 recombinations 0.28 eV (22%) too high. In rev-vdW-DF2, 29 differences between them of over 0.2 eV (0.87 on average) were 58% off, and 86% had the right sign. So rev-vdW-DF2 missed our pass mark (0.2 eV and 25%, with differences under 50% off and 85% right in sign). RPBE met it. Trends between faces are barely tested. No measured case had a halogen, a precursor or a large ligand, or was on Mo or a silicide.", "In all 26 whole reactions that were checked against tabulated enthalpies (of metal halides, carbonyls and RuO₄), all four methods put the way from the gaseous precursor to the film too far uphill, by a mean 1.6 to 1.9 eV a molecule (47% to 57% of the mean size). Their spread doesn't show this error, and how it's shared among the steps is unknown.", "A random 162 steps were searched again on PET-MAD alone, about three times as hard and from another seed. In rev-vdW-DF2 its top was over 0.1 eV lower (about 14% of a typical barrier) in 24, and that much higher in 11. Only 10 of the lower ones were converged saddles that lead to the products, and those were at most 0.5 eV lower.", "As a test of the program alone, VASP made r²SCAN+rVV10 single points on the same structures for 1099 steps of smaller fragments without spin. Its barriers differed from our DFT code's by a mean 0.004 eV (0.6% of their mean size), and by at most 0.03."], "outcome": "The top is a saddle that was converged on DFT's forces, with a negative curvature along its mode. DFT relaxations from its two sides gave the structures before and after it. Those could stop at 0.05 eV/Å, so either may be a shelf and no true minimum.", "top_above_the_reactants_eV": {"rev-vdW-DF2": 0.22, "r²SCAN+rVV10": 0.28, "optB88-vdW": 0.23, "RPBE": 0.24, "range": "0.06 eV, 25% of their mean size (0.06 eV without RPBE)"}, "top_above_the_free_molecule_eV": {"rev-vdW-DF2": -1.56, "r²SCAN+rVV10": -1.72, "optB88-vdW": -1.53, "RPBE": -0.95, "range": "0.77 eV, 53% of their mean size (0.19 eV without RPBE)", "signs": "agree"}, "reaction_energy_eV": {"rev-vdW-DF2": 0.18, "r²SCAN+rVV10": 0.22, "optB88-vdW": 0.2, "RPBE": 0.16, "range": "0.06 eV, 32% of their mean size (0.04 eV without RPBE)", "signs": "agree"}, "rates": {"about": "By transition-state theory, at kT/h over the highest in free energy of the top and the two sides, with no tunnelling, diffusion or count of equivalent paths. Where two fragments meet, a constant is per site, and is to be multiplied by both coverages. The adsorbate's atoms vibrate harmonically on a rigid slab, with imaginary modes and those under 50 cm⁻¹ raised to that, which understates the entropy of what is loosely bound.", "°C": [200, 300, 400], "forward": {"rev-vdW-DF2_zero_point_change_to_the_top_eV": -0.01, "rev-vdW-DF2_prefactor_over_the_top_at_300_°C_per_s": "5.9e+12", "log10_rate_constant_per_s": {"rev-vdW-DF2": [10.5, 10.9, 11.2], "r²SCAN+rVV10": [9.9, 10.4, 10.8], "optB88-vdW": [10.4, 10.9, 11.2], "RPBE": [10.4, 10.8, 11.1], "range": [0.6, 0.5, 0.4], "range_without_RPBE": [0.6, 0.5, 0.4]}}, "backward": {"rev-vdW-DF2_zero_point_change_to_the_top_eV": 0.0, "rev-vdW-DF2_prefactor_over_the_top_at_300_°C_per_s": "2.8e+12", "log10_rate_constant_per_s": {"rev-vdW-DF2": [12.0, 12.1, 12.1], "r²SCAN+rVV10": [11.8, 11.9, 12.0], "optB88-vdW": [12.1, 12.2, 12.2], "RPBE": [11.7, 11.8, 11.9], "range": [0.4, 0.4, 0.3], "range_without_RPBE": [0.3, 0.3, 0.2]}}, "from_the_gas": {"about": "Of an ideal gas that is trapped at every collision, and then either leaves or takes this step, on 15 sites a nm².", "collisions_per_site_and_s_at_10_Pa": [9100.0, 8300.0, 7600.0], "log10_chance_per_collision": {"rev-vdW-DF2": [0.0, 0.0, 0.0], "r²SCAN+rVV10": [0.0, 0.0, 0.0], "optB88-vdW": [0.0, 0.0, 0.0], "RPBE": [0.0, 0.0, 0.0], "range": [0.0, 0.0, 0.0], "range_without_RPBE": [0.0, 0.0, 0.0]}}}, "in_rev-vdW-DF2": {"apart": {"AlH(CH3)Cl*": "Al to 4 Al and 1 Ti; Cl to 1 Al; H to 1 Al", "AlH(CH3)*": "Al to 4 Al and 1 Ti; H to 1 Al", "Cl*": "Cl to 2 Al"}, "along_the_path": {"before": {"eV_against_the_top_on_the_structures_mesh": -0.22, "parting_Al1–Cl6_Å": 2.38, "bonded": "Al to 4 Al and 1 Ti; Cl to 1 Al; H to 1 Al"}, "top": {"eV_against_the_top_on_the_structures_mesh": 0.0, "parting_Al1–Cl6_Å": 3.12, "bonded": "Al to 4 Al and 1 Ti; Cl to 2 Al; H to 1 Al"}, "after": {"eV_against_the_top_on_the_structures_mesh": -0.05, "parting_Al1–Cl6_Å": 3.51, "bonded": "Al to 4 Al and 1 Ti; Cl to 2 Al; H to 1 Al"}}, "at_the_top": {"bonds_to_the_slab_Å": {"Al1–Al(s)": [2.62, 2.88, 2.89, 3.15], "Al1–Ti(s)": [2.68], "Cl6–Al(s)": [2.31, 2.83], "H7–Al(s)": [1.73]}, "own_bonds_Å": {"Al1–C2": 1.97, "C2–H3": 1.1, "C2–H4": 1.1, "C2–H5": 1.1, "Al1–H7": 1.82}, "bader_charge_e": -1.33, "bader_charges_e": {"Al1": 1.08, "C2": -0.7, "H3": -0.01, "H4": 0.01, "H5": -0.0, "Cl6": -0.84, "H7": -0.88}, "work_function_eV": {"clean": 4.29, "with_it": 4.56}, "d_band_centre_of_the_bonded_atoms_when_clean_eV": 1.13, "largest_move_of_a_slab_atom_Å": 0.22, "wavenumbers_cm-1": "63i 51 58 92 119 137 198 209 235 503 617 641 646 1039 1165 1362 1390 1393 2928 3001 3023", "structure_Å": "Al1 0.00 0.00 1.39; C2 -0.36 0.75 3.17; H3 -1.34 1.25 3.21; H4 -0.34 -0.04 3.94; H5 0.41 1.49 3.43; Cl6 -2.13 -2.14 2.18; H7 1.42 -1.07 1.79; Ti(s) -0.22 0.25 -1.27; Al(s) 1.90 1.65 -0.03; Al(s) -2.27 1.67 -0.02; Al(s) 1.99 -1.19 0.16; Al(s) -2.32 -1.13 0.12; Al(s) -2.22 -3.97 0.02"}}, "notes": ["No barrier was sought between the gas and its adsorbed state."], "run_times": ["a search for a fragment's poses with the learned potential PET-MAD (91 atoms): 792 s on 16 vCPUs (Intel Xeon).", "a search for a step's saddles with the learned potential PET-MAD (91 atoms): 906 s on 16 vCPUs (Intel Xeon).", "rev-vdW-DF2 search for a saddle and its ends in our DFT code, with the learned potential PET-MAD choosing the steps, 2 runs (91 atoms): 595 to 861 s each on 16 vCPUs (AMD EPYC, Intel Xeon).", "rev-vdW-DF2 relaxation of a slab in our DFT code (84 atoms): 24 s on 16 vCPUs (AMD EPYC).", "rev-vdW-DF2 single point on a slab in our DFT code, with a search for lower electronic states, 3 runs (84 to 91 atoms): 22 to 908 s each on 16 vCPUs (AMD EPYC, Intel Xeon).", "r²SCAN+rVV10 single point on a slab in our DFT code, with a search for lower electronic states, 2 runs (84 to 91 atoms): 85 to 146 s each on 16 vCPUs (AMD EPYC).", "optB88-vdW single point on a slab in our DFT code, with a search for lower electronic states, 2 runs (84 to 91 atoms): 35 to 48 s each on 16 vCPUs (AMD EPYC).", "RPBE single point on a slab in our DFT code, with a search for lower electronic states, 2 runs (84 to 91 atoms): 26 to 42 s each on 16 vCPUs (AMD EPYC).", "searches for saddles and their ends with a learned potential, and not DFT (91 atoms): 30 s on one shared H100.", "rev-vdW-DF2 force constants of an adsorbate by finite differences in our DFT code, 2 runs (91 atoms): 213 to 1,200 s each on 16 vCPUs (AMD EPYC, Intel Xeon)."]}